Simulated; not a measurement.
{"property": "binding energies and charge levels of a defect pair", "host": "litharge-type SnO", "formula": "SnO", "space_group": "P4/nmm", "defect": "In on a site of Sn next to N on a site of O", "symbol": "In_Sn–N_O", "method": "The defects' values and the gaps are calculated by DFT, and not measured. The main ones are the hybrid HSE06's, with r²SCAN's beside them where those were obtained. The program is the DFT code, a plane-wave PAW code, at 420 eV, with one mean-value k-point in each supercell. In every functional the cell is held at r²SCAN's lattice, and the host's sites and the distances between them are r²SCAN's. At each charge r²SCAN relaxed many starts in the small cell (sites, bonds made or broken, spins and random moves), and the best of those in the main cell. HSE06 then relaxed the best few at the charges that might be stable, with further starts where a carrier might settle on one atom. Charged cells have Kumagai and Oba's correction (Phys. Rev. B 89, 195205), by our own code, with the static permittivity. Band edges are the perfect crystal's in the same functional, a hybrid's from a coarse mesh plus r²SCAN's change to a fine one, and they aren't shifted to the measured gap. As a check of the size, r²SCAN's lowest structures were relaxed again in the large cell. There is no spin–orbit coupling, dispersion term or vibrational energy. Each run's spin is collinear and fixed. Open shells with no net spin were tried only on dangling bonds in a covalent crystal, or where some moments had turned over by themselves. Holes on separate anions were mostly tried only with parallel spins, so their net spin is undecided.", "known_error": "Against 60 measured levels of pairs, most of them in Si and none a deep one in an oxide, this method's HSE06 missed by 0.09 eV on average and by at most 0.42, so close levels or spins may be in the wrong order, and 14 of the 60 came out metastable or at or beyond a band's edge. Against 18 measured binding energies HSE06 missed by 0.21 eV on average and by at most 0.74, nearly always binding too strongly. Other functionals' values weren't checked against measurements. Levels in wide-gap oxides and nitrides are probably less sure, since they move with the share of exact exchange. The large cell moved about 95% of r²SCAN's levels and bindings by 0.09 eV or less, though it tends to move a layered host's further. Searching 61 defects again, with three times the random moves, found a lower state in HSE06 for 5 of them, by 0.2 to 0.5 eV, and at 7 of 183 stable charges.", "definitions": "The two parts are nearest neighbours of their kinds of site, and an interstitial lies beside its partner or on an atom beside it. A binding energy is the separate parts' energy less the pair's, so it's positive where they attract. At a fixed charge the parts share it in the cheapest way that their counted states allow, which may leave a hole (h⁺) or an electron (e⁻) to the crystal. At a given Fermi level each has its own stable charge, and electrons come and go at that level. A neutral defect is the lowest of its neutral state and its charged ones with their carriers given to the crystal, at the band's edge or self-trapped. Each charge has the lowest sites, shape and spin that were found for it, so a level may join states on unlike sites. Levels are thermodynamic. Stable charges, structures and unlabelled values are HSE06's. A level at or just beyond an edge is of a localised state, and may lie inside the real gap, above all where HSE06's is too narrow. Another functional's values are for the same charges, from its own valence band, and may lie outside its own gap. They're left out where no such state was obtained in it, or its lowest isn't counted. A state isn't counted if a carrier has over 30% of its weight spread on the far half of the atoms, so shallow, hydrogen-like levels are missing, and such a donor or acceptor shows as charged across the gap. Nor is one in which the host breaks down at an extreme charge, by joining its anions with more holes than the parts bring or by further atoms leaving their sites, though most that have a milder charge's shape do count, as do most pairs with v_O at +2. Such states weren't searched in full. A state's energy is its cell's less the perfect cell's, with its electrons exchanged at the valence band's top and no reservoir for its atoms. Its nearest atoms are in Å from its middle. An atom's moment is the spin in its share of the cell, which can be a neighbour's dangling bond's. A small v is a vacancy.", "notes_with_values_in_HSE06_unless_they_name_another_method": ["Some of these results are doubtful; see the notes after them."], "band_gap_eV": {"HSE06": 0.61, "r2SCAN": 0.37}, "binding_energies": {"at_fixed_charge": [{"reaction": "In_Sn(-1) + N_O(-1) + 2 h⁺ → In_Sn–N_O(0)", "binding_eV": {"HSE06": 0.28}}, {"reaction": "In_Sn(-1) + N_O(-1) + h⁺ → In_Sn–N_O(-1)", "binding_eV": {"HSE06": 0.04}}, {"reaction": "In_Sn(-1) + N_O(-1) → In_Sn–N_O(-2)", "binding_eV": {"HSE06": -0.4, "r2SCAN": -0.41, "r2SCAN_in_the_large_cell": -0.39}}], "by_fermi_level_in_HSE06": [{"fermi_level": "the valence band's top", "reaction": "In_Sn(-1) + N_O(-1) → In_Sn–N_O(0) + 2 e⁻", "binding_eV": {"HSE06": 0.28}}, {"fermi_level": "mid-gap", "reaction": "In_Sn(-1) + N_O(-1) → In_Sn–N_O(-1) + e⁻", "binding_eV": {"HSE06": -0.27}}, {"fermi_level": "the conduction band's bottom", "reaction": "In_Sn(-1) + N_O(-1) → In_Sn–N_O(-2)", "binding_eV": {"HSE06": -0.4}}], "between_neutral_defects_in_HSE06": {"binding_eV": {"HSE06": 0.28}, "with_their_carriers_in_the_crystal": ["In_Sn(-1)", "N_O(-1)"]}}, "stable_charges_in_HSE06": [0, -1, -2], "charge_transition_levels": [{"transition": "(0/-1)", "above_valence_band_eV": {"HSE06": 0.25, "r2SCAN": 0.18, "r2SCAN_in_the_large_cell": 0.09}, "below_conduction_band_in_HSE06_eV": 0.36}, {"transition": "(-1/-2)", "above_valence_band_eV": {"HSE06": 0.44, "r2SCAN": 0.35, "r2SCAN_in_the_large_cell": 0.29}, "below_conduction_band_in_HSE06_eV": 0.18}], "parts_alone": {"In_Sn": {"stable_charges_in_HSE06": [-1], "charge_transition_levels": []}, "N_O": {"stable_charges_in_HSE06": [-1], "charge_transition_levels": []}}, "states": [{"method": "HSE06", "charge": 0, "stable_for_fermi_levels_eV": [0.0, 0.25], "net_spin_μB": 0, "structure": "One In lies on a 4-fold site of Sn, with 1 N at 2.19 Å and 3 O at 2.27 to 2.31 Å. One N lies on a 4-fold site of O, with 3 Sn at 2.14 to 2.15 Å, 1 In at 2.19 Å and 2 O at 2.76 Å. Those two atoms are 2.19 Å apart.", "energy_eV": {"HSE06": 611.201}, "of_which_Kumagai_Oba_correction_eV": 0, "nearest_atoms": ["In -0.93 0.00 -0.57", "N 0.93 0.00 0.57", "Sn 2.77 -0.01 -0.54", "Sn 0.91 1.83 1.69", "Sn 0.89 -1.84 1.68", "O -2.90 0.01 0.58", "O -1.04 -1.98 0.59", "O -1.03 2.00 0.60", "O 2.89 1.94 0.57", "O 2.87 -1.97 0.58"]}, {"method": "HSE06", "charge": -1, "stable_for_fermi_levels_eV": [0.25, 0.44], "net_spin_μB": 1, "structure": "One N lies on a 4-fold site of O, with 3 Sn at 2.14 to 2.15 Å, 1 In at 2.21 Å and 2 O at 2.76 to 2.77 Å. One In lies on a 4-fold site of Sn, with 1 N at 2.21 Å and 3 O at 2.33 to 2.34 Å. Those two atoms are 2.21 Å apart. Its largest moments, in μB, are 0.25 on In.", "energy_eV": {"HSE06": 611.45}, "of_which_Kumagai_Oba_correction_eV": 0.109, "nearest_atoms": ["N 0.94 -0.01 0.58", "In -0.94 0.01 -0.58", "Sn 2.76 -0.01 -0.53", "Sn 0.88 -1.83 1.71", "Sn 0.90 1.82 1.71", "O -1.06 -1.98 0.62", "O -2.94 0.01 0.63", "O -1.05 2.00 0.64", "O 2.90 1.94 0.58", "O 2.89 -1.98 0.60"]}, {"method": "HSE06", "charge": -2, "stable_for_fermi_levels_eV": [0.44, 0.61], "net_spin_μB": 0, "structure": "One N lies on a 4-fold site of O, with 3 Sn at 2.12 to 2.14 Å and 1 In at 2.27 Å. One In lies on a 4-fold site of Sn, with 1 N at 2.27 Å and 3 O at 2.42 to 2.52 Å. Those two atoms are 2.27 Å apart.", "energy_eV": {"HSE06": 611.885}, "of_which_Kumagai_Oba_correction_eV": 0.367, "nearest_atoms": ["N 0.94 -0.01 0.64", "In -0.94 0.01 -0.64", "Sn 2.75 -0.01 -0.46", "Sn 0.85 -1.81 1.77", "Sn 0.87 1.80 1.77", "O -1.10 -1.98 0.73", "O -1.08 2.02 0.75", "O -3.04 0.02 0.76", "O 2.90 1.94 0.64", "O 2.90 -1.98 0.66"]}], "search": {"charges_tried": [-4, -3, -2, -1, 0, 1, 2], "r2SCAN_relaxations_in_the_small_cell": 388, "r2SCAN_relaxations_in_the_main_cell": 11, "HSE06_relaxations": 3}, "host_crystal": {"lattice": "relaxed in r²SCAN", "primitive_cell_Å": ["3.8076 0.0000 0.0000", "0.0000 3.8076 0.0000", "0.0000 0.0000 4.9395"], "atoms_Å": ["Sn 0.9519 0.9519 1.1471", "Sn 2.8557 2.8557 3.7924", "O 2.8557 0.9519 0.0000", "O 0.9519 2.8557 0.0000"], "static_permittivity_in_r2SCAN_xx_yy_zz": [20.8, 20.8, 11.6], "supercells": {"small": {"atoms": 72, "nearest_image_Å": 11.3}, "main": {"atoms": 120, "nearest_image_Å": 13, "matrix": [[-1, -2, 2], [2, 1, 2], [-2, 3, 0]], "k_point": [0.23, -0.23, -0.25]}, "large": {"atoms": 240, "nearest_image_Å": 17}}}, "notes_on_the_results": {"notes_with_values_in_HSE06_unless_they_name_another_method": ["In_Sn(+1) has a state whose carrier is too diffuse for this cell (34% of it is on the far half of the atoms), which isn't counted. As the cell gives it, it would be stable by up to 0.19 eV, so a level near that band may be missing.", "In_Sn(0) has a state whose carrier is too diffuse for this cell (34% of it is on the far half of the atoms), which isn't counted. As the cell gives it, it would be stable by up to 0.16 eV, so a level near that band may be missing."]}, "run_times": ["search of many r²SCAN relaxations, four at a time, in the small cell, 10 runs (72 atoms): 570 to 2,406 s each on 16 vCPUs (AMD EPYC).", "r²SCAN relaxation, in the main cell, 18 runs: 51 to 337 s each on 8 vCPUs (AMD EPYC, Intel Xeon).", "HSE06 band edges, in the primitive cell (4 atoms): 7 s on 32 vCPUs (AMD EPYC).", "r²SCAN band edges, in the primitive cell, 2 runs (4 atoms): 6 to 8 s each on 32 vCPUs (AMD EPYC).", "HSE06 relaxation, in the main cell, 4 runs: 6 to 12 s each on one H100.", "r²SCAN relaxation, in the large cell, 4 runs: 5 to 10 s each on one H100."]}